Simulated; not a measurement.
{"formula": "KNiAsO4", "space_group": "R-3", "property": "band gap", "method": {"name": "HSE06, without phonons or spin–orbit coupling", "program": "dft", "known_error": "In our tests on 44 magnetic insulators of 3d metals, HSE06 missed the measured gap, mostly an edge of absorption, by 0.7 eV on average, and was usually too wide."}, "notes": ["Whether the gap is direct is judged in the zone of the magnetic cell, which is twice as large as the crystal's primitive cell and folds its bands.", "Excitations within a partly filled d shell can absorb light far below this gap.", "The remaining notes are on the crystal's structure and ground state.", "r²SCAN+U can choose the wrong magnetic order, or give one to a crystal that really has none."], "values": {"band_gap_eV": 4.81, "gap_type": "direct", "least_direct_gap_eV": 4.81, "sizes_of_the_largest_moments_within_atomic_spheres_μB": {"Ni": 1.73}}, "measured": ["Measured: ordered moment 1.8 μB (for Ni, neutron powder diffraction)."], "structure": {"cell": {"a": 4.993, "c": 28.644}, "sites": [["K", "6c", 0, 0, 0.2112], ["Ni", "6c", 0, 0, 0.3347], ["As", "6c", 0, 0, 0.0606], ["O", "6c", 0, 0, 0.1189], ["O", "18f", 0.0052, 0.3441, 0.6249]], "relaxed_in": "r²SCAN+U (U = 2.4 eV on Ni)", "starting_structure": "a calculated one from the Materials Project"}, "ground_state": {"method": "r²SCAN+U", "program": "dft", "energy_above_hull_meV_per_atom": 0, "band_gap_eV": 3.75, "magnetic_order": "antiferromagnetic"}, "run_times": {"this_property": ["HSE06 single point with band energies (28 atoms, 18 k-points, bands at 7 k-points, spin-polarised): 93 s on 16 vCPUs (AMD EPYC)."]}}